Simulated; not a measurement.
{"formula": "SrCa2Ti2O7", "space_group": "P4_2/mnm", "property": "orbital make-up of the electronic states", "method": {"name": "r²SCAN, with Löwdin's projections of the states", "program": "our DFT code", "known_error": "In our tests on 61 crystals, our DFT code and VASP agreed within 0.05 eV on a centre and 1 point on a share nine times in ten, but another choice of orbitals often changes a share by 10 to 60% of itself, and typically moves a centre by 0.1 eV, or by 0.3 for an early metal's d and 0.7 for a metal's p."}, "notes": ["Our DFT code projects the states on free atoms' orbitals, made orthogonal by Löwdin's method, and our own script averages over energy, so counts and shares are approximate.", "A shell's centre is the mean energy of the middle 80% of its filled states, over all its element's atoms, and its marks are the means around their 10% and 90% points. Its count includes its share of the bonds, so a formally empty shell has one too.", "What a shell has below the lowest energy that is counted, as in the 2s bands of N, O and F, is left out, so its count can be short.", "Energies are from the valence-band top, and states are counted down to −12 eV. A shell may have gaps between its marks, so its centre is a mean and needn't be a level. Weight in a distant band can pull a mark far out, and the centre too.", "The shares of the highest filled and the lowest empty state are means over any states that are degenerate with them. Those within 0.3 eV can differ, since a flatter band nearby can outweigh that state.", "The rest of the states lies in shells that aren't named, such as most elements' outer s, or in no orbital, as between the atoms. Most metals' empty p shells aren't projected on, so their neighbours' counts and shares take in part of that weight.", "The empty d shells of Sr and Ca are projected on for the shares, and not for the counts.", "The d shells of Sr and Ca are wide enough to take in part of the neighbours' states, so their weight in the filled states can be too high.", "The remaining notes are on the crystal's structure and ground state.", "The gap in r²SCAN is typically 20 to 30% too narrow, by our tests."], "values": {"filled_shells": {"Ti 3d": {"electrons_per_atom": 2.0, "centre_eV": -3.12, "lower_mark_eV": -4.1, "upper_mark_eV": -1.6}, "O 2p": {"electrons_per_atom": 5.1, "centre_eV": -1.97, "lower_mark_eV": -3.8, "upper_mark_eV": -0.4}}, "shares_within_0.3_eV_of_the_valence_band_top_percent": {"O 2p": 95, "Ca 3d": 2, "Sr 4d": 1, "Ti 3d": 1, "the rest": 1}, "shares_within_0.3_eV_of_the_conduction_band_bottom_percent": {"Ti 3d": 93, "O 2p": 4, "Ca 3d": 2, "Sr 4d": 1}, "shares_of_the_highest_filled_state_percent": {"O 2p": 94, "Ca 3d": 3, "Ti 3d": 2, "Sr 4d": 1, "the rest": 1}, "shares_of_the_lowest_empty_state_percent": {"Ti 3d": 94, "Ca 3d": 3, "Sr 4d": 1, "O 2p": 1}}, "structure": {"cell": {"a": 5.501, "c": 19.355}, "sites": [["Sr", "4f", 0.2479, 0.2479, 0], ["Ca", "8j", 0.2311, 0.2311, 0.1859], ["Ti", "8j", 0.2483, 0.2483, 0.397], ["O", "4e", 0, 0, 0.0885], ["O", "4e", 0, 0, 0.3835], ["O", "4g", 0.2809, 0.7191, 0], ["O", "8h", 0, 0.5, 0.1018], ["O", "8j", 0.2935, 0.2935, 0.2998]], "relaxed_in": "r²SCAN", "starting_structure": "a calculated one from the Open Quantum Materials Database"}, "ground_state": {"method": "r²SCAN", "program": "our DFT code", "energy_above_hull_meV_per_atom": 10, "magnetic_order": "none"}, "run_times": {"this_property": ["Our DFT code, r²SCAN single point with density of states, 2 runs (48 atoms, 75 k-points, 300-point k-mesh for the density of states): 1.9 to 2.5 min each on 16 vCPUs (Intel Xeon).", "Of these, the runs added for the analysis of the shells (methods run: r²SCAN) used 41 vCPU-minutes.", "Of these, the runs added for the analysis of the band edges (methods run: r²SCAN) used 30 vCPU-minutes.", "A calculation may also rest on runs that weren't added for it."]}}